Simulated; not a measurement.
{"fragment": "Sc(N(CH3)2)", "formula": "ScC2H6N", "face": "Al₃Sc(111)", "about": "Part of a network of reactions for the thermal atomic layer deposition of Al3Sc on itself. The slab was cut from the crystal at rev-vdW-DF2's lattice (a = 4.094 Å), and is 7.3 Å thick, with its lowest 50% of atoms held and Al and Sc outermost. In rev-vdW-DF2 it had the lowest surface energy of 9 endings of 5 low-index faces that aren't polar, each in its smallest cell, at chemical potentials midway between those of the film's equilibria with its two neighbouring solids. In rev-vdW-DF2's tests of this slab with Cl, CO and an adatom, a finer k-mesh than the energies' moved an energy of adsorption by up to 0.03 eV (2.3%), a wider cell (where the site was the same) by 0.04 eV (2.8%), and more held layers by 0.11 eV (7.6%), where the percentages are of those energies' mean size.", "method": "Plane-wave PAW DFT. rev-vdW-DF2 made the structures and vibrations, from starts that learned potentials proposed, and r²SCAN+rVV10, optB88-vdW and RPBE are single points on those structures. optB88-vdW is close kin to rev-vdW-DF2, so their agreement shows little, and RPBE has no dispersion, so it binds large fragments too weakly. A star marks what is adsorbed. Each fragment is alone in its cell on a clean face, where a film that grows is crowded and rough. Energies are electronic, with no zero-point energy unless they say so. The slab is Al48Sc16, with its lowest 32 atoms held, in a cell of 1.16 nm² by 25 Å, with a dipole correction. Its k-mesh is 2×2 shifted for structures and 3×3 shifted for energies, which are extrapolated from a Gaussian smearing of 0.2 eV. Each energy had a search for lower electronic states. rev-vdW-DF2's also tested for a magnet, and the other methods have spin only where it found one. Free molecules and solids were relaxed in rev-vdW-DF2 too, in cells and meshes of their own, and each method has one cutoff for them and the slab. Atoms count as bonded within 1.22 times the sum of their covalent radii plus 0.1 Å, and hollows of different stacking aren't told apart. Wavenumbers are with the slab held still, so by the reduced mass the stretch of a bond to one of its atoms is too low, by up to about half where that atom is much the lighter.", "search": "The learned potential PET-MAD relaxed 112 starts, which were made by docking it at random sites. It then tried 64 changes to the lowest. Another learned potential relaxed 144 more starts. DFT relaxed 5 of the proposed structures.", "known_errors": ["Against 9 binding energies of H, O and small molecules on Ru, Rh and Ir, derived from measurements, the mean absolute error was 0.33 eV (29% of the mean size) in rev-vdW-DF2, 0.49 (43%) in r²SCAN+rVV10, 0.33 (29%) in optB88-vdW and 0.29 (25%) in RPBE. In rev-vdW-DF2, all of them were too strong. RPBE's error is mostly that of NH₃ and two alkanes, which it binds too weakly or not at all. In rev-vdW-DF2, 7 differences between them of over 0.2 eV (0.61 on average) were 25% off, and 100% had the right sign. So rev-vdW-DF2 missed our pass mark (0.2 eV and 25%, with differences under 50% off and 85% right in sign). Trends between faces are barely tested. No measured case had a halogen, a precursor or a large ligand, or was on Mo or a compound.", "In all 26 whole reactions that were checked against tabulated enthalpies (of metal halides, carbonyls and RuO₄), all four methods put the way from the gaseous precursor to the film too far uphill, by a mean 1.6 to 1.9 eV a molecule (47% to 57% of the mean size). Their spread doesn't show this error, and how it's shared among the steps is unknown.", "A random 75 early fragments were searched again, about three times as hard and from another seed. In rev-vdW-DF2 that found a state over 0.1 eV lower (3% of a mean formation energy) in 6 of them, by at most 0.8 eV. The larger ones among them had had about 50 to 65 starts on PET-MAD, where later ones have 112."], "formation_energy_eV": {"reaction": "Sc(solid) + 2 CH4(g) + NH3(g) → Sc(N(CH3)2)* + 2.5 H2(g)", "rev-vdW-DF2": 0.62, "r²SCAN+rVV10": 0.7, "optB88-vdW": 0.54, "RPBE": 1.67, "range": "1.13 eV, 128% of their mean size (0.16 eV without RPBE)", "signs": "agree"}, "in_rev-vdW-DF2": {"bonded": "Sc to 3 Al and 1 Sc; N to 1 Sc", "bonds_to_the_slab_Å": {"Sc1–Al(s)": [2.72, 2.72, 2.94], "Sc1–Sc(s)": [3.27], "N6–Sc(s)": [2.25]}, "own_bonds_Å": {"Sc1–C2": 2.64, "C2–H3": 1.14, "Sc1–N6": 2.16, "C2–N6": 1.46, "Sc1–C7": 2.64, "N6–C7": 1.46, "C7–H8": 1.14}, "bader_charge_e": 0.53, "bader_charges_e": {"Sc1": 1.22, "C2": 0.28, "N6": -1.16, "C7": 0.28}, "work_function_eV": {"clean": 4.43, "with_it": 3.33}, "d_band_centre_of_the_bonded_atoms_when_clean_eV": 1.95, "largest_move_of_a_slab_atom_Å": 0.37, "wavenumbers_cm-1": "79 92 115 158 175 190 225 235 236 292 406 491 896 1007 1049 1110 1119 1164 1372 1387 1388 1408 1454 1469 2523 2546 2916 2919 3002 3003", "poses_and_their_eV_above_it_on_the_structures_mesh": [["Sc to 3 Al and 1 Sc; N to 1 Sc", 0.0], ["Sc to 3 Al and 1 Sc; N to 1 Sc", 0.07], ["Sc to 3 Al and 1 Sc; N to 1 Sc", 0.1]], "structure_Å": "Sc1 0.00 0.00 1.91; C2 2.33 0.02 3.15; H3 1.49 0.67 3.56; H4 2.84 -0.34 4.06; H5 2.99 0.70 2.59; N6 1.84 -1.06 2.31; C7 1.14 -2.03 3.15; H8 0.16 -1.62 3.57; H9 0.89 -2.94 2.59; H10 1.72 -2.29 4.06; Sc(s) 2.39 -1.38 0.15; Al(s) -0.47 -1.62 -0.22; Al(s) -1.92 1.11 -0.01; Al(s) 1.17 1.22 -0.22"}, "run_times": ["a search for a fragment's poses with the learned potential PET-MAD (74 atoms): 647 s on 16 vCPUs (AMD EPYC).", "relaxations with a learned potential, and not DFT (74 atoms): 27 s on one shared H100.", "rev-vdW-DF2 relaxation of a slab, 6 runs (64 to 74 atoms): 17 to 333 s each on 16 vCPUs (AMD EPYC).", "rev-vdW-DF2 single point on a slab, with a search for lower electronic states, 3 runs (64 to 74 atoms): 14 to 202 s each on 16 vCPUs (AMD EPYC).", "r²SCAN+rVV10 single point on a slab, with a search for lower electronic states, 2 runs (64 to 74 atoms): 59 to 97 s each on 16 vCPUs (AMD EPYC).", "optB88-vdW single point on a slab, with a search for lower electronic states, 2 runs (64 to 74 atoms): 23 to 34 s each on 16 vCPUs (AMD EPYC).", "RPBE single point on a slab, with a search for lower electronic states, 2 runs (64 to 74 atoms): 12 to 29 s each on 16 vCPUs (AMD EPYC).", "rev-vdW-DF2 force constants of an adsorbate by finite differences in the DFT code, 2 runs (74 atoms): 256 to 360 s each on 16 vCPUs (AMD EPYC)."]}